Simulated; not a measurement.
{"formula": "MnS", "space_group": "Fm-3m", "property": "relaxed structure and ground state", "method": {"name": "r²SCAN", "program": "dft", "in_general": "The crystal is relaxed with density functional theory in a plane-wave PAW code, using r²SCAN, a meta-GGA functional, with spin. DFT starts from a learned potential's guess (PET-MAD or PET-OMat) where that lies near the starting structure, and from the starting structure too where the guess goes far. A few collinear magnetic orders are tried wherever a moment survives, and the relaxation keeps the starting symmetry unless such an order lowers it. All this is at 0 K, for perfectly ordered crystals, without zero-point energy, spin–orbit coupling, a Hubbard U or long-range dispersion forces."}, "values": {"volume_Å3_per_atom": 17.26, "density_g_per_cm3": 4.18, "formation_energy_eV_per_atom": -1.076, "cohesive_energy_eV_per_atom": 4.17, "band_gap_eV": 1.71, "least_direct_gap_eV": 2.15, "magnetic_order": "antiferromagnetic", "net_spin_moment_μB_per_formula_unit": 0.0, "largest_atomic_spin_moment_μB": 4.3}, "structure": {"cell": {"a": 5.169}, "sites": [["Mn", "4a", 0, 0, 0], ["S", "4b", 0.5, 0.5, 0.5]], "relaxed_in": "r²SCAN", "starting_structure": "a measured one from the Crystallography Open Database", "before_relaxation": {"space_group": "Fm-3m", "cell": {"a": 5.224}, "sites": [["Mn", "4a", 0, 0, 0], ["S", "4b", 0.5, 0.5, 0.5]]}}, "measured": ["Measured at an unlisted temperature: a = 5.224 Å (Wyckoff, Crystal Structures, volume 1, 1963; COD 9008675). The relaxed volume is 3.1% smaller."], "notes_on_the_results": {"notes": ["Relaxed MnS: space group Fm-3m, 2 atoms in the primitive cell, 17.26 Å³ per atom, 4.18 g/cm³", "Neighbours: Mn has 6 S at 2.58 Å [MnS₆ octahedron]. S has 6 Mn at 2.58 Å. The shortest Mn–Mn distance is 3.65 Å.", "DFT ends in this structure both from the starting structure and from a learned potential's guess.", "Formation energy: −1.076 eV per atom, from antiferromagnetic δ-Mn (space group Im-3m, lower in r²SCAN than its usual form) and orthorhombic S₈ (space group Fddd).", "Magnetism: antiferromagnetic, with no net moment. Spins are opposed in half of the Mn–Mn pairs at 3.65 Å and in all at 5.17 Å. The spins form alternating (111) layers, 3.0 Å apart. The pairs that S bridges at over 140° are Mn–S–Mn at 5.17 Å (180°), all opposed. The moments within atomic spheres, whose radii are about 0.4 of each atom's shortest bond and so grow with it, are Mn ±4.30 μB.", "This is the lowest state found from five collinear starts. On the structure relaxed from parallel spins, rougher runs with fewer k-points give the states these energies in meV per Mn, by the share of Mn–Mn pairs that are opposed: this order (half at 3.69 Å and all at 5.22 Å), −107; 2/3 at 3.69 Å and 1/3 at 5.22 Å, −64; 1/3 at 3.69 Å and 1/3 at 5.22 Å, −55; 2/3 at 3.69 Å and none at 5.22 Å, −28; parallel, 0. With each relaxed and with the full k-points, this state lies 116 meV per Mn below parallel spins. In the list, the state at 0 is a metal.", "This order strains the crystal by up to 0.4%, which is averaged out in the structure above.", "Band gap (r²SCAN): 1.71 eV, indirect. The least direct gap is 2.15 eV. That is in the zone of the magnetic cell, which is twice as large as the crystal's primitive cell and folds its bands."]}, "run_times": {"this_calculation": ["r²SCAN single point, 9 runs (spin-polarised): from 1 s (2 atoms, 6×6×6 k-mesh) to 22 s (4 atoms, 864 k-points, light settings) on 4 vCPUs (Intel Xeon), summing to 1.7 min.", "r²SCAN relaxation, 4 runs (spin-polarised): from 4 s (2 atoms, 1,024 k-points, 2 steps) to 37 s (4 atoms, 108 k-points, 5 steps) on 4 vCPUs (Intel Xeon), summing to 68 s.", "r²SCAN single point with band energies, 2 runs (4 atoms, 500 k-points, spin-polarised): 6 s (bands at 8 k-points) and 8 s (bands at 99 k-points) on 4 vCPUs (Intel Xeon).", "Together these used 12 vCPU-minutes."]}}